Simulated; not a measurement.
{"step": "Ru(C2H5)F4* → Ru(C2H4)F4* + H*", "face": "Ru(0001)", "about": "Part of a network of reactions for the thermal atomic layer deposition of Ru on itself. The slab was cut from the crystal at rev-vdW-DF2's lattice (a = 2.711, c = 4.276 Å), and is 6.4 Å thick, with its lowest 50% of atoms held. In rev-vdW-DF2's tests of this slab with Cl, CO and an adatom, a finer k-mesh than the energies' moved an energy of adsorption by up to 0.01 eV (0.5%), a wider cell (where the site was the same) by 0.01 eV (0.6%), and more held layers by 0.07 eV (3.3%), where the percentages are of those energies' mean size.", "method": "Plane-wave PAW DFT in our DFT code. rev-vdW-DF2 made the structures and vibrations, from starts that learned potentials proposed, and r²SCAN+rVV10, optB88-vdW and RPBE are single points on those structures. optB88-vdW is close kin to rev-vdW-DF2, so their agreement shows little, and RPBE has no dispersion, so it binds large fragments too weakly. A star marks what is adsorbed. Each fragment is alone in its cell on a clean face, where a film that grows is crowded and rough. Energies are electronic, with no zero-point energy unless they say so. The slab is Ru64, with its lowest 32 atoms held, in a cell of 1.02 nm² by 25 Å, with a dipole correction. Its k-mesh is 2×2 shifted for structures and 3×3 shifted for energies, which are extrapolated from a Gaussian smearing of 0.2 eV. Each energy had a search for lower electronic states. rev-vdW-DF2's also tested for a magnet, and the other methods have spin only where it found one. Wavenumbers are with the slab held still, so by the reduced mass the stretch of a bond to one of its atoms is too low, by up to about half where that atom is much the lighter. Reactants and products are each at their lowest found, and apart, from runs that aren't among those timed here. Atoms count as bonded within 1.22 times the sum of their covalent radii plus 0.1 Å, and hollows of different stacking aren't told apart.", "search": "The learned potential PET-MAD began 18 scans and 40 guesses with the bonds half made, and refined the lowest, which it also tried at 24 other places. Another learned potential climbed from 32 copies of the lowest tops. DFT tried 3 of the lowest paths, and a lower one may exist. Moves between sites and conformers are taken to be faster than the step. One calculator jumped between all these structures, which is the likely cause of any warning on its trajectory's energy.", "known_errors": ["Against 15 barriers of small molecules on Ru, Rh, Ir and NiAl, derived from measurements (three are those of functionals that match molecular beams, one of them RPBE), the mean absolute error was 0.41 eV (46% of the mean size) in rev-vdW-DF2, 0.50 (55%) in r²SCAN+rVV10, 0.35 (39%) in optB88-vdW and 0.16 (18%) in RPBE. On average rev-vdW-DF2 put the 7 from the gas 0.56 eV (77%) too low, the 5 splittings on the surface 0.29 eV (31%) too low and the 3 recombinations 0.28 eV (22%) too high. In rev-vdW-DF2, 29 differences between them of over 0.2 eV (0.87 on average) were 58% off, and 86% had the right sign. So rev-vdW-DF2 missed our pass mark (0.2 eV and 25%, with differences under 50% off and 85% right in sign). RPBE met it. Trends between faces are barely tested. No measured case had a halogen, a precursor or a large ligand, or was on Mo or a silicide.", "In all 26 whole reactions that were checked against tabulated enthalpies (of metal halides, carbonyls and RuO₄), all four methods put the way from the gaseous precursor to the film too far uphill, by a mean 1.6 to 1.9 eV a molecule (47% to 57% of the mean size). Their spread doesn't show this error, and how it's shared among the steps is unknown.", "A random 162 steps were searched again on PET-MAD alone, about three times as hard and from another seed. In rev-vdW-DF2 its top was over 0.1 eV lower (about 14% of a typical barrier) in 24, and that much higher in 11. Only 10 of the lower ones were converged saddles that lead to the products, and those were at most 0.5 eV lower.", "As a test of the program alone, VASP made r²SCAN+rVV10 single points on the same structures for 1099 steps of smaller fragments without spin. Its barriers differed from our DFT code's by a mean 0.004 eV (0.6% of their mean size), and by at most 0.03."], "outcome": "The top is a saddle that was converged on DFT's forces, with a negative curvature along its mode. DFT relaxations from its two sides gave the structures before and after it. Those could stop at 0.05 eV/Å, so either may be a shelf and no true minimum.", "top_above_the_reactants_eV": {"rev-vdW-DF2": 0.71, "r²SCAN+rVV10": 0.73, "optB88-vdW": 0.83, "RPBE": 0.96, "range": "0.25 eV, 31% of their mean size (0.12 eV without RPBE)"}, "reaction_energy_eV": {"rev-vdW-DF2": -0.27, "r²SCAN+rVV10": -0.42, "optB88-vdW": -0.34, "RPBE": -0.33, "range": "0.15 eV, 44% of their mean size (0.15 eV without RPBE)", "signs": "agree"}, "rates": {"about": "By transition-state theory, at kT/h over the highest in free energy of the top and the two sides, with no tunnelling, diffusion or count of equivalent paths. Where two fragments meet, a constant is per site, and is to be multiplied by both coverages. The adsorbate's atoms vibrate harmonically on a rigid slab, with imaginary modes and those under 50 cm⁻¹ raised to that, which understates the entropy of what is loosely bound.", "°C": [200, 300, 400], "forward": {"rev-vdW-DF2_zero_point_change_to_the_top_eV": -0.16, "rev-vdW-DF2_prefactor_over_the_top_at_300_°C_per_s": "1.5e+12", "log10_rate_constant_per_s": {"rev-vdW-DF2": [6.2, 7.3, 8.1], "r²SCAN+rVV10": [6.0, 7.1, 7.9], "optB88-vdW": [5.0, 6.3, 7.2], "RPBE": [3.6, 5.1, 6.2], "range": [2.6, 2.2, 1.9], "range_without_RPBE": [1.2, 1.0, 0.9]}}, "backward": {"rev-vdW-DF2_zero_point_change_to_the_top_eV": -0.11, "rev-vdW-DF2_prefactor_over_the_top_at_300_°C_per_s": "1.6e+12", "log10_rate_constant_per_s": {"rev-vdW-DF2": [2.8, 4.5, 5.7], "r²SCAN+rVV10": [1.1, 3.1, 4.4], "optB88-vdW": [0.9, 2.9, 4.4], "RPBE": [-0.4, 1.8, 3.4], "range": [3.2, 2.7, 2.3], "range_without_RPBE": [1.9, 1.6, 1.3]}}}, "in_rev-vdW-DF2": {"apart": {"Ru(C2H5)F4*": "Ru to 3 Ru; C to 1 Ru; H to 1 Ru; F to 1 Ru (×3)", "Ru(C2H4)F4*": "Ru to 2 Ru; F to 1 Ru (×4)", "H*": "H to 3 Ru"}, "along_the_path": {"before": {"eV_against_the_top_on_the_structures_mesh": -0.71, "parting_C5–H8_Å": 1.1, "bonded": "Ru to 3 Ru; C to 1 Ru; H to 1 Ru; F to 1 Ru (×3)"}, "top": {"eV_against_the_top_on_the_structures_mesh": 0.0, "parting_C5–H8_Å": 1.6, "bonded": "Ru to 3 Ru; C to 1 Ru (×2); H to 1 Ru (×2); F to 1 Ru (×3)"}, "after": {"eV_against_the_top_on_the_structures_mesh": -0.64, "parting_C5–H8_Å": 2.93, "bonded": "Ru to 3 Ru; C to 1 Ru; H to 1 Ru; C to 2 Ru; H to 3 Ru; F to 1 Ru (×3)"}}, "at_the_top": {"bonds_to_the_slab_Å": {"Ru1–Ru(s)": [2.48, 2.57, 2.79], "C2–Ru(s)": [2.28], "H3–Ru(s)": [1.82], "C5–Ru(s)": [2.29], "H8–Ru(s)": [1.65], "F9–Ru(s)": [2.03], "F10–Ru(s)": [2.17], "F11–Ru(s)": [2.12]}, "own_bonds_Å": {"Ru1–C2": 2.04, "C2–H3": 1.22, "C2–C5": 1.51, "Ru1–F9": 2.29, "Ru1–F10": 2.02, "Ru1–F11": 2.02, "Ru1–F12": 1.9}, "bader_charge_e": -1.41, "bader_charges_e": {"Ru1": 1.21, "C2": -0.24, "C5": -0.14, "F9": -0.63, "F10": -0.61, "F11": -0.6, "F12": -0.56}, "work_function_eV": {"clean": 5.3, "with_it": 5.84}, "d_band_centre_of_the_bonded_atoms_when_clean_eV": -1.46, "largest_move_of_a_slab_atom_Å": 0.15, "wavenumbers_cm-1": "918i 66 87 113 137 152 168 184 188 221 231 263 276 299 318 342 401 436 446 468 534 575 671 734 878 955 1049 1130 1162 1375 1518 1789 1884 2880 2928 2980", "structure_Å": "Ru1 0.00 0.00 2.05; C2 0.56 1.95 2.30; H3 -0.01 2.86 1.72; H4 0.10 2.18 3.28; C5 2.06 2.21 2.31; H6 2.52 1.59 3.09; H7 2.30 3.27 2.54; H8 3.33 1.63 1.54; F9 -0.28 -2.27 2.02; F10 -2.00 0.25 2.08; F11 1.94 -0.58 2.05; F12 0.02 -0.27 3.93; Ru(s) 1.37 -0.42 0.02; Ru(s) -0.09 2.01 0.11; Ru(s) -1.57 -0.36 0.05; Ru(s) 2.62 2.03 0.10; Ru(s) -0.14 -2.70 0.04"}}, "run_times": ["a search for a fragment's poses with the learned potential PET-MAD (76 atoms): 524 s on 16 vCPUs (Intel Xeon).", "a search for a step's saddles with the learned potential PET-MAD (76 atoms): 1,083 s on 16 vCPUs (Intel Xeon).", "rev-vdW-DF2 search for a saddle and its ends in our DFT code, with the learned potential PET-MAD choosing the steps, 2 runs (76 atoms): 427 to 1,220 s each on 16 vCPUs (AMD EPYC, Intel Xeon).", "rev-vdW-DF2 relaxation of a slab in our DFT code (64 atoms): 29 s on 16 vCPUs (AMD EPYC).", "rev-vdW-DF2 single point on a slab in our DFT code, with a search for lower electronic states, 3 runs (64 to 76 atoms): 18 to 381 s each on 16 vCPUs (AMD EPYC).", "r²SCAN+rVV10 single point on a slab in our DFT code, with a search for lower electronic states, 2 runs (64 to 76 atoms): 115 to 243 s each on 16 vCPUs (AMD EPYC).", "optB88-vdW single point on a slab in our DFT code, with a search for lower electronic states, 2 runs (64 to 76 atoms): 35 to 88 s each on 16 vCPUs (AMD EPYC).", "RPBE single point on a slab in our DFT code, with a search for lower electronic states, 2 runs (64 to 76 atoms): 31 to 63 s each on 16 vCPUs (AMD EPYC).", "searches for saddles and their ends with a learned potential, and not DFT (76 atoms): 16 s on one shared H100.", "rev-vdW-DF2 force constants of an adsorbate by finite differences in our DFT code, 2 runs (76 atoms): 564 to 892 s each on 16 vCPUs (AMD EPYC)."]}